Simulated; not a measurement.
{"formula": "Hf6NiSb2", "space_group": "P-62m", "property": "surface energy and work function", "of": {"face": "(0 0 0 1)", "terminations": ["Hf3Sb2, with Hf3Ni at 1.81 Å beneath it as cut", "Hf3Ni, with Hf3Sb2 at 1.81 Å beneath it as cut"]}, "method": {"name": "r²SCAN on a slab", "program": "dft", "known_error": "In our r²SCAN tests, work functions were 0.2 eV too low on average and up to 0.7 (37 faces of 16 crystals), and five elements' mean surface energies within 21% of measurement; compounds' are untested."}, "notes": ["The slab has no spin, so any moment that Ni would take up at the face is left out.", "The surface stress is rough: in our test on one face of a metal, it went from 0.8 to 1.9 N/m with the mesh and the thickness.", "The cut breaks 29.4 Hf–Hf (3.22 to 3.61 Å), 11.8 Hf–Sb (2.96 Å) and 5.9 Hf–Ni (2.58 Å) bonds per nm², for the two new faces together.", "The slab's two sides differ, so its energy and stress are their means, and any pair of numbers is in the order of the terminations.", "The slab is bare and stoichiometric. A learned potential (PET-OMat) chose its cut and starting positions, from which r²SCAN relaxed it, with its middle held. A reconstruction may have been missed, and no other thickness was tried.", "The values leave out spin–orbit coupling."], "values": {"mean_surface_energy_J_per_m2": 2.0, "work_function_eV": [3.99, 3.51], "mean_tensile_surface_stress_averaged_over_directions_N_per_m": 1.5, "outer_atoms_move_out_from_slab_middle_A": [{"Hf": -0.21, "Sb": 0.23}, {"Hf": -0.17, "Ni": -0.12}]}, "structure": {"cell": {"a": 7.676, "c": 3.614}, "sites": [["Hf", "3f", 0.3988, 0, 0], ["Hf", "3g", 0.7604, 0, 0.5], ["Ni", "1a", 0, 0, 0], ["Sb", "2d", "1/3", "2/3", 0.5]], "relaxed_in": "r²SCAN", "starting_structure": "a calculated one from the Materials Project", "slab": {"atoms": 27, "thickness_A": 10.8, "surface_cell": {"a": 7.68, "b": 7.68, "gamma": 120.0}}}, "ground_state": {"method": "r²SCAN", "program": "dft", "energy_above_hull_meV_per_atom": 0, "magnetic_order": "none"}, "run_times": {"this_property": ["The learned potential PET-OMat, first guess at the structure, which DFT may not use (9 atoms): 16 s on 4 vCPUs (AMD EPYC).", "The learned potential PET-OMat, screening and relaxations of candidate slabs, 3 runs (at most 112 atoms): from 29 s (1 face) to 2.8 min (9 faces) on 16 vCPUs (Intel Xeon), summing to 3.8 min.", "r²SCAN relaxation in a fixed cell (18 atoms, 50 k-points, cell with vacuum, 5 steps): 1.7 min on 4 vCPUs (Intel Xeon 6975P-C).", "r²SCAN relaxation in a fixed cell, 2 runs (27 atoms, cell with vacuum): 42 s (25 k-points, 6 steps) and 91 s (30 k-points, 5 steps) on 16 vCPUs.", "r²SCAN single point, 5 runs: from 49 s (9 atoms, 1,152 k-points) to 8.1 min (27 atoms, 75 k-points, cell with vacuum) on 4 vCPUs, summing to 20 min.", "r²SCAN single point (27 atoms, 64 k-points, cell with vacuum): 41 s on 16 vCPUs (AMD EPYC).", "Together these used 3.2 vCPU-hours.", "These runs were for 3 cuts of its faces together."]}}